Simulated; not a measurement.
{"material": "amorphous La₂Hf₂O₇", "defect": "interstitial F", "method": "These results are calculated by density functional theory, in the hybrid HSE06 unless a key names another functional. The film is modelled by 6 periodic cells, with no surface, which were chosen from 8 for a low energy and a wide gap. First the learned potential PET-MAD-S 1.6 quenched them from the melt at about 80 K/ps, with springs to keep hot anions from pairing. r²SCAN then aged each by keeping whichever of over 100 local disturbances lowered it, and r²SCAN+rVV10 relaxed it to zero stress. Plain r²SCAN then relaxed its atoms once more. Each site is a random hollow of a cell. The film only relaxes about the defect, and isn't melted or annealed with it, so an impurity that was there during growth may be bonded otherwise. The search can move the defect by a bond or more, and to another place at each charge. Our plane-wave PAW DFT code relaxed each charge at fixed volume and spin, first in r²SCAN (500 eV) from distorted starts and from the neighbouring charges' structures, and then in HSE06 (450 eV) from the best of those, at Γ. Spin–orbit coupling and zero-point motion are left out. Charged cells have Kumagai and Oba's correction, and vertical levels that of Gake et al., both in our own code, with the film's dielectric constants from perturbation theory in r²SCAN, at Γ in one to three of its cells.", "known_error": "In our tests, mostly on vacancies, H and main-group guests in oxides and nitrides, a site's thermodynamic level in HSE06 moved by 0.05 eV in VASP at the same structures (root mean square), by 0.2 in a cell four times as large, and by 0.2 with 60% more starts, which moved a mean of six sites by 0.1. Most hardly moved, and a few by 1 eV or more. Those starts moved HSE06's vertical levels by 0.4 eV, and formation energies in both HSE06 and r²SCAN by 0.2, apart from two sites in Si₃N₄. Where we compared them, HSE06's gaps of such cells lay from about 1.5 eV under measured ones (SiO₂ and AlN) to about 1 over (Nb₂O₅), so whether a level near an edge is in a real film's gap isn't settled.", "check_against_measurements": "In HSE06, eleven vertical levels in amorphous oxides were 0.9 eV from measured absorption, photoemission and detrapping energies (root mean square), which misses our bar of 0.6, though an absorption also has the attraction that these leave out. The error in a change was 1.2 eV, against 2.1 for predicting none. HSE06's thermodynamic levels in two silicate glasses failed against redox potentials in melts: under 80% of pairs were in order, and changes were worse than predicting none. A melt compensates each charge and these cells don't, and the errors follow the defect's charge, by about 1 eV for each unit.", "definitions": "A level is the Fermi level at which two relaxed charges are equal in energy, whatever barrier lies between them. A vertical level keeps the atoms of its first charge, and has no attraction between electron and hole. Each method's edges are its own highest filled and lowest empty levels of the same cell with nothing added. They can be tail states, and they and the film's own traps can lie on the miscoordinated atoms that a fast quench leaves. U is the level at which a charge gains an electron less that at which it loses one. It is given only at sites where every carrier is on or beside the defect, so its mean needn't be the difference of the mean levels. A carrier counts as spread if under about half of it lies in a sphere of 15 atoms' volume. So small a cell can't hold a shallow, hydrogen-like state. A state with no unpaired electron is spin-restricted. Each method has its own state of each charge, which is the lowest that it found, except that one with a spread carrier has to be 0.7 eV lower to count, and one with a carrier trapped elsewhere 0.5 eV. Charges that weren't tried can be lower, as the film itself can trap further carriers. A bond is any contact within 0.45 Å of the covalent radii's sum that no third atom bridges at over 80°. Formation energies have the Fermi level at the method's own valence edge, and exchange atoms with F₂ molecules. They leave out what the glass itself gained, where undoing the defect shows a gain. An atom's spin or share is that in its Voronoi cell.", "charges_tried": ["0", "−1"], "site": "6 of 6", "place_angstrom": [3.7, 9.02, 9.3], "the_host_cells_atoms_by_number_of_bonds_in_r2scan": {"Hf": {"5": 4, "6": 14, "7": 2}, "La": {"6": 4, "7": 9, "8": 5, "9": 2}, "O": {"2": 1, "3": 21, "4": 42, "5": 6}}, "structure_before_relaxing_made_from_the_r2scan_host": {"lattice_angstrom": [[11.973, 0.012, -0.016], [0.012, 11.508, 0.212], [-0.016, 0.212, 11.864]], "positions_angstrom": {"Hf1": [10.9, 8.78, 0.99], "Hf2": [3.92, 0.86, 1.84], "Hf3": [9.45, 5.46, 1.8], "Hf4": [9.27, 10.2, 3.89], "Hf5": [8.65, 1.18, 5.83], "Hf6": [4.25, 6.59, 11.87], "Hf7": [7.17, 8.14, 1.82], "Hf8": [6.09, 4.37, 1.38], "Hf9": [9.15, 7.22, 5.05], "Hf10": [11.03, 8.84, 9.64], "Hf11": [0.16, 7.12, 3.67], "Hf12": [0.61, 10.91, 2.6], "Hf13": [4.72, 2.57, 11.09], "Hf14": [8.32, 10.14, 11.08], "Hf15": [2.32, 0.95, 8.49], "Hf16": [7.51, 0.7, 1.78], "Hf17": [5.43, 7.11, 8.13], "Hf18": [0.5, 5.85, 0.44], "Hf19": [10.63, 4.83, 9.7], "Hf20": [2.55, 6.43, 5.72], "La21": [7.87, 6.75, 10.68], "La22": [3.52, 3.91, 7.59], "La23": [8.17, 9.4, 7.57], "La24": [10.73, 2.1, 3.0], "La25": [4.81, 10.02, 10.86], "La26": [6.11, 0.85, 8.06], "La27": [2.03, 1.14, 5.18], "La28": [2.38, 4.13, 2.82], "La29": [5.77, 9.95, 4.69], "La30": [3.11, 8.36, 2.64], "La31": [7.88, 4.62, 7.47], "La32": [3.19, 9.53, 7.08], "La33": [0.95, 2.59, 11.42], "La34": [10.92, 1.36, 8.3], "La35": [1.48, 6.65, 9.14], "La36": [11.65, 9.63, 6.37], "La37": [8.36, 2.73, 11.12], "La38": [5.54, 2.18, 4.71], "La39": [11.76, 4.17, 5.85], "La40": [5.72, 6.07, 4.36], "O41": [1.28, 5.56, 4.44], "O42": [7.33, 2.75, 6.08], "O43": [3.36, 7.13, 7.6], "O44": [3.71, 10.76, 5.29], "O45": [0.57, 4.78, 10.4], "O46": [0.65, 4.05, 1.26], "O47": [6.18, 4.0, 3.33], "O48": [9.81, 8.0, 6.74], "O49": [10.39, 4.13, 7.82], "O50": [10.37, 5.54, 11.78], "O51": [1.6, 6.52, 2.13], "O52": [5.59, 8.24, 2.98], "O53": [10.62, 2.73, 10.26], "O54": [3.95, 7.62, 4.88], "O55": [0.37, 1.1, 1.44], "O56": [0.27, 11.3, 4.45], "O57": [4.21, 1.91, 6.73], "O58": [7.97, 4.56, 0.73], "O59": [7.68, 6.02, 5.65], "O60": [5.67, 0.47, 2.84], "O61": [3.89, 11.07, 8.88], "O62": [7.95, 8.91, 4.85], "O63": [5.5, 5.18, 7.59], "O64": [4.57, 0.56, 11.78], "O65": [6.98, 10.54, 9.57], "O66": [6.76, 0.09, 5.89], "O67": [8.96, 8.67, 9.75], "O68": [10.04, 4.19, 3.05], "O69": [8.24, 6.74, 2.93], "O70": [0.88, 0.83, 9.75], "O71": [9.0, 8.17, 0.66], "O72": [8.63, 1.03, 7.84], "O73": [10.56, 8.61, 4.11], "O74": [3.9, 8.3, 0.52], "O75": [3.51, 2.04, 3.46], "O76": [5.0, 4.6, 11.41], "O77": [1.57, 5.28, 7.17], "O78": [6.25, 2.41, 9.78], "O79": [0.03, 8.04, 11.41], "O80": [7.87, 0.39, 11.73], "O81": [1.45, 2.37, 7.29], "O82": [3.27, 2.47, 9.64], "O83": [7.38, 6.99, 8.41], "O84": [0.79, 8.71, 8.48], "O85": [0.81, 2.84, 4.17], "O86": [2.38, 6.3, 11.37], "O87": [0.66, 8.92, 2.25], "O88": [4.34, 5.53, 1.93], "O89": [7.73, 10.12, 2.48], "O90": [8.55, 4.74, 9.77], "O91": [3.21, 2.45, 0.76], "O92": [10.98, 6.78, 9.23], "O93": [10.46, 10.18, 11.24], "O94": [8.55, 0.73, 3.67], "O95": [9.59, 10.79, 5.82], "O96": [1.53, 11.2, 7.26], "O97": [5.04, 7.38, 10.07], "O98": [10.53, 10.5, 2.21], "O99": [6.37, 6.52, 0.77], "O100": [2.69, 10.86, 2.4], "O101": [8.95, 1.99, 1.43], "O102": [11.03, 6.82, 1.89], "O103": [10.78, 6.1, 4.76], "O104": [10.59, 10.38, 8.38], "O105": [6.18, 2.34, 0.9], "O106": [5.63, 8.85, 7.11], "O107": [10.41, 2.08, 5.74], "O108": [6.72, 9.26, 11.9], "O109": [1.3, 8.08, 5.16], "O110": [3.8, 4.85, 5.26], "F111": [3.7, 9.02, 9.3]}}, "gap_in_hse06_ev": 5.37, "gap_in_r2scan_ev": 4.3, "levels": [{"charges": "0/−1", "above_valence_edge_in_hse06_ev": 0.98, "below_conduction_edge_in_hse06_ev": 4.38, "above_valence_edge_in_r2scan_ev": 0.31, "notes_on_hse06": ["Here a carrier lies mainly on the film's atoms beyond the defect's first neighbours at charge 0, in a trap that the film has anyway or that the defect made."]}], "states_in_hse06": [{"charge": "0", "unpaired_electrons": 1, "carriers": "some trapped elsewhere in the film", "lowest_of_the_charges_tried_at_fermi_levels": "below 0.98 eV", "formation_energy_in_hse06_ev": -2.35, "formation_energy_in_r2scan_ev": -2.65, "bonds_of_the_added_F": "La at 2.39, La at 2.50, La at 2.57 Å", "atoms_with_most_spin": [{"atom": "O104", "spin": 0.77, "from_the_added_atom_angstrom": 4.7, "bonds": "Hf at 2.15, La at 2.48, La at 2.62, La at 3.14 Å"}, {"atom": "O84", "spin": 0.17, "from_the_added_atom_angstrom": 2.8, "bonds": "Hf at 2.05, La at 2.34, La at 2.42, La at 3.04 Å"}], "unpaired_electrons_tried_in_either_method": [1], "starts": {"HSE06": 2, "r²SCAN": 12}, "largest_force_ev_per_angstrom": 0.027, "relaxed_positions_of_atoms_that_moved_over_0.15_angstrom": {"La23": [8.02, 9.34, 7.48], "La32": [3.24, 9.58, 7.24], "La34": [11.01, 1.59, 8.29], "O42": [7.3, 2.62, 6.29], "O61": [4.0, 11.28, 8.85], "O72": [8.82, 0.84, 7.87], "O84": [0.54, 8.78, 8.39], "O97": [5.26, 7.16, 10.14], "O104": [10.79, 10.49, 8.41], "F111": [3.06, 8.8, 9.62]}}, {"charge": "−1", "unpaired_electrons": 0, "lowest_of_the_charges_tried_at_fermi_levels": "above 0.98 eV", "formation_energy_in_hse06_ev": -1.36, "formation_energy_in_r2scan_ev": -2.35, "correction_included_in_hse06_ev": 0.02, "bonds_of_the_added_F": "La at 2.38, La at 2.48, La at 2.62 Å", "unpaired_electrons_tried_in_either_method": [0], "starts": {"HSE06": 1, "r²SCAN": 8}, "largest_force_ev_per_angstrom": 0.023, "relaxed_positions_of_atoms_that_moved_over_0.15_angstrom": {"La32": [3.18, 9.57, 7.3], "O61": [3.98, 11.29, 8.87], "O84": [0.66, 8.67, 8.34], "O97": [5.28, 7.16, 10.13], "F111": [3.1, 8.78, 9.65]}}]}